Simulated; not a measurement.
{"formula": "MgGa2S4", "space_group": "C2/c", "property": "infrared spectrum", "method": {"name": "r²SCAN, from the harmonic vibrations at Γ and the Born charges", "program": "our DFT code", "known_error": "In our tests of r²SCAN on 200 measured infrared and Raman lines of 41 crystals, half of the frequencies were within 1.6% and nine in ten within 7%, soft ones worst, but no intensity was compared with a measurement."}, "notes": ["By symmetry, the optical modes are 30Ag + 33Bg, seen in Raman spectra alone; and 29Au + 31Bu, seen in infrared spectra alone.", "Only a few kinds of bond are examined in naming a mode's motion, so it may also stretch others.", "The lines are at their harmonic, transverse frequencies. Stability away from Γ wasn't calculated. Intensities are areas, averaged over directions and for a mole of the formula as it's written. A relative one has the largest as 100, and is null where symmetry forbids the line. Brackets give the direction of the field that is absorbed. Only the main shares of the kinetic energy are given.", "The remaining notes are on the crystal's structure and ground state.", "The gap in r²SCAN is typically 20 to 30% too narrow, by our tests."], "caution": "Some of these results are doubtful; see the notes after them.", "structure": {"cell": {"a": 12.861, "b": 22.63, "c": 6.411, "beta": 108.52}, "sites": [["Mg", "4e", 0, 0.044, 0.25], ["Mg", "4e", 0, 0.2188, 0.25], ["Mg", "4e", 0, 0.8699, 0.25], ["Ga", "8f", 0.1859, 0.2996, 0.8546], ["Ga", "8f", 0.2107, 0.3748, 0.3838], ["Ga", "8f", 0.215, 0.4597, 0.8849], ["S", "8f", 0.1061, 0.0442, 0.9802], ["S", "8f", 0.1078, 0.1325, 0.4803], ["S", "8f", 0.117, 0.3025, 0.4894], ["S", "8f", 0.1281, 0.217, 0.9959], ["S", "8f", 0.13, 0.3821, 0.0029], ["S", "8f", 0.1384, 0.4594, 0.5022]], "relaxed_in": "r²SCAN", "starting_structure": "a calculated one from the Materials Project"}, "values": {"infrared_active_lines": 60, "strongest_line_cm-1": 285, "its_intensity_km_per_mol": 203, "total_intensity_km_per_mol": 2620, "highest_polar_longitudinal_frequency_cm-1": 444, "lines": [{"frequency_cm-1": 58, "symmetry": "Ag", "relative_intensity": null, "raman_active": true, "kinetic_energy": "Ga 70%, S 29%"}, {"frequency_cm-1": 65, "symmetry": "Bg", "relative_intensity": null, "raman_active": true, "kinetic_energy": "Ga 58%, S 37%"}, {"frequency_cm-1": 69, "symmetry": "Bu (⊥ b)", "relative_intensity": 0, "raman_active": false, "kinetic_energy": "Ga 56%, S 38%"}, {"frequency_cm-1": 74, "symmetry": "Bg", "relative_intensity": null, "raman_active": true, "kinetic_energy": "Ga 50%, S 43%"}, {"frequency_cm-1": 74, "symmetry": "Au (∥ b)", "relative_intensity": 0, "raman_active": false, "kinetic_energy": "Ga 67%, S 32%"}, {"frequency_cm-1": 81, "symmetry": "Bg", "relative_intensity": null, "raman_active": true, "kinetic_energy": "Ga 71%, S 28%"}, {"frequency_cm-1": 82, "symmetry": "Au (∥ b)", "relative_intensity": 0, "raman_active": false, "kinetic_energy": "S 52%, Ga 39%"}, {"frequency_cm-1": 84, "symmetry": "Bu (⊥ b)", "relative_intensity": 2, "raman_active": false, "kinetic_energy": "S 53%, Ga 23%, Mg 23%"}, {"frequency_cm-1": 85, "symmetry": "Bu (⊥ b)", "relative_intensity": 9, "raman_active": false, "kinetic_energy": "S 70%, Ga 24%"}, {"frequency_cm-1": 89, "symmetry": "Ag", "relative_intensity": null, "raman_active": true, "kinetic_energy": "S 55%, Ga 34%"}, {"frequency_cm-1": 94, "symmetry": "Ag", "relative_intensity": null, "raman_active": true, "kinetic_energy": "Ga 57%, S 41%"}, {"frequency_cm-1": 95, "symmetry": "Bu (⊥ b)", "relative_intensity": 5, "raman_active": false, "kinetic_energy": "Ga 52%, S 37%"}, {"frequency_cm-1": 97, "symmetry": "Au (∥ b)", "relative_intensity": 5, "raman_active": false, "kinetic_energy": "S 80%, Ga 19%"}, {"frequency_cm-1": 100, "symmetry": "Bu (⊥ b)", "relative_intensity": 1, "raman_active": false, "kinetic_energy": "Ga 55%, S 38%"}, {"frequency_cm-1": 102, "symmetry": "Bg", "relative_intensity": null, "raman_active": true, "kinetic_energy": "S 55%, Mg 30%"}, {"frequency_cm-1": 104, "symmetry": "Au (∥ b)", "relative_intensity": 0, "raman_active": false, "kinetic_energy": "Ga 54%, S 36%"}, {"frequency_cm-1": 108, "symmetry": "Bg", "relative_intensity": null, "raman_active": true, "kinetic_energy": "Ga 59%, S 28%"}, {"frequency_cm-1": 109, "symmetry": "Ag", "relative_intensity": null, "raman_active": true, "kinetic_energy": "Ga 68%, S 28%"}, {"frequency_cm-1": 110, "symmetry": "Bu (⊥ b)", "relative_intensity": 0, "raman_active": false, "kinetic_energy": "Ga 67%, S 30%"}, {"frequency_cm-1": 110, "symmetry": "Bg", "relative_intensity": null, "raman_active": true, "kinetic_energy": "Ga 65%, S 27%"}, {"frequency_cm-1": 111, "symmetry": "Bu (⊥ b)", "relative_intensity": 0, "raman_active": false, "kinetic_energy": "Ga 72%, S 27%"}, {"frequency_cm-1": 112, "symmetry": "Bg", "relative_intensity": null, "raman_active": true, "kinetic_energy": "S 67%, Ga 29%"}, {"frequency_cm-1": 115, "symmetry": "Ag", "relative_intensity": null, "raman_active": true, "kinetic_energy": "S 47%, Ga 46%"}, {"frequency_cm-1": 116, "symmetry": "Ag", "relative_intensity": null, "raman_active": true, "kinetic_energy": "Ga 68%, S 24%"}, {"frequency_cm-1": 117, "symmetry": "Au (∥ b)", "relative_intensity": 0, "raman_active": false, "kinetic_energy": "Ga 53%, S 36%"}, {"frequency_cm-1": 120, "symmetry": "Bg", "relative_intensity": null, "raman_active": true, "kinetic_energy": "S 47%, Ga 27%, Mg 26%"}, {"frequency_cm-1": 120, "symmetry": "Bu (⊥ b)", "relative_intensity": 0, "raman_active": false, "kinetic_energy": "S 43%, Mg 34%, Ga 23%"}, {"frequency_cm-1": 121, "symmetry": "Ag", "relative_intensity": null, "raman_active": true, "kinetic_energy": "Ga 62%, S 32%"}, {"frequency_cm-1": 124, "symmetry": "Au (∥ b)", "relative_intensity": 0, "raman_active": false, "kinetic_energy": "Ga 67%, S 28%"}, {"frequency_cm-1": 126, "symmetry": "Au (∥ b)", "relative_intensity": 0, "raman_active": false, "kinetic_energy": "Ga 56%, S 37%"}, {"frequency_cm-1": 130, "symmetry": "Bg", "relative_intensity": null, "raman_active": true, "kinetic_energy": "Ga 51%, S 32%, Mg 17%"}, {"frequency_cm-1": 131, "symmetry": "Ag", "relative_intensity": null, "raman_active": true, "kinetic_energy": "S 52%, Mg 29%, Ga 19%"}, {"frequency_cm-1": 134, "symmetry": "Bg", "relative_intensity": null, "raman_active": true, "kinetic_energy": "Ga 56%, S 28%, Mg 16%"}, {"frequency_cm-1": 136, "symmetry": "Au (∥ b)", "relative_intensity": 0, "raman_active": false, "kinetic_energy": "Ga 76%, S 24%"}, {"frequency_cm-1": 137, "symmetry": "Ag", "relative_intensity": null, "raman_active": true, "kinetic_energy": "Ga 76%, S 22%"}, {"frequency_cm-1": 144, "symmetry": "Bu (⊥ b)", "relative_intensity": 0, "raman_active": false, "kinetic_energy": "Ga 54%, Mg 24%, S 22%"}, {"frequency_cm-1": 146, "symmetry": "Au (∥ b)", "relative_intensity": 1, "raman_active": false, "kinetic_energy": "Ga 51%, S 40%"}, {"frequency_cm-1": 147, "symmetry": "Ag", "relative_intensity": null, "raman_active": true, "kinetic_energy": "S 48%, Ga 44%"}, {"frequency_cm-1": 155, "symmetry": "Au (∥ b)", "relative_intensity": 0, "raman_active": false, "kinetic_energy": "Ga 51%, S 43%"}, {"frequency_cm-1": 155, "symmetry": "Bg", "relative_intensity": null, "raman_active": true, "kinetic_energy": "Ga 36%, Mg 33%, S 31%"}, {"frequency_cm-1": 156, "symmetry": "Bu (⊥ b)", "relative_intensity": 2, "raman_active": false, "kinetic_energy": "Mg 46%, S 28%, Ga 26%"}, {"frequency_cm-1": 166, "symmetry": "Bu (⊥ b)", "relative_intensity": 1, "raman_active": false, "kinetic_energy": "S 51%, Ga 33%, Mg 15%"}, {"frequency_cm-1": 168, "symmetry": "Ag", "relative_intensity": null, "raman_active": true, "kinetic_energy": "S 62%, Mg 21%, Ga 17%"}, {"frequency_cm-1": 172, "symmetry": "Bg", "relative_intensity": null, "raman_active": true, "kinetic_energy": "S 35%, Mg 33%, Ga 32%"}, {"frequency_cm-1": 175, "symmetry": "Ag", "relative_intensity": null, "raman_active": true, "kinetic_energy": "S 96%"}, {"frequency_cm-1": 177, "symmetry": "Bg", "relative_intensity": null, "raman_active": true, "kinetic_energy": "S 46%, Mg 29%, Ga 25%"}, {"frequency_cm-1": 178, "symmetry": "Bu (⊥ b)", "relative_intensity": 23, "raman_active": false, "kinetic_energy": "Mg 44%, S 39%, Ga 17%"}, {"frequency_cm-1": 186, "symmetry": "Bg", "relative_intensity": null, "raman_active": true, "kinetic_energy": "S 77%"}, {"frequency_cm-1": 189, "symmetry": "Au (∥ b)", "relative_intensity": 4, "raman_active": false, "kinetic_energy": "S 67%, Mg 23%"}, {"frequency_cm-1": 189, "symmetry": "Ag", "relative_intensity": null, "raman_active": true, "kinetic_energy": "Ga 62%, S 29%"}, {"frequency_cm-1": 192, "symmetry": "Au (∥ b)", "relative_intensity": 3, "raman_active": false, "kinetic_energy": "S 72%, Ga 15%"}, {"frequency_cm-1": 193, "symmetry": "Bu (⊥ b)", "relative_intensity": 4, "raman_active": false, "kinetic_energy": "S 76%, Mg 16%"}, {"frequency_cm-1": 197, "symmetry": "Bg", "relative_intensity": null, "raman_active": true, "kinetic_energy": "S 56%, Ga 26%, Mg 17%"}, {"frequency_cm-1": 201, "symmetry": "Ag", "relative_intensity": null, "raman_active": true, "kinetic_energy": "S 89%"}, {"frequency_cm-1": 216, "symmetry": "Au (∥ b)", "relative_intensity": 0, "raman_active": false, "kinetic_energy": "S 67%, Ga 17%, Mg 16%"}, {"frequency_cm-1": 218, "symmetry": "Bg", "relative_intensity": null, "raman_active": true, "kinetic_energy": "Mg 57%, S 40%"}, {"frequency_cm-1": 223, "symmetry": "Ag", "relative_intensity": null, "raman_active": true, "kinetic_energy": "S 74%, Mg 20%"}, {"frequency_cm-1": 228, "symmetry": "Bu (⊥ b)", "relative_intensity": 28, "raman_active": false, "kinetic_energy": "S 50%, Mg 47%"}, {"frequency_cm-1": 233, "symmetry": "Bu (⊥ b)", "relative_intensity": 62, "raman_active": false, "kinetic_energy": "S 49%, Mg 48%"}, {"frequency_cm-1": 235, "symmetry": "Bg", "relative_intensity": null, "raman_active": true, "kinetic_energy": "S 55%, Mg 39%"}, {"frequency_cm-1": 246, "symmetry": "Bg", "relative_intensity": null, "raman_active": true, "kinetic_energy": "S 59%, Mg 38%"}, {"frequency_cm-1": 248, "symmetry": "Au (∥ b)", "relative_intensity": 16, "raman_active": false, "kinetic_energy": "S 81%"}, {"frequency_cm-1": 249, "symmetry": "Bu (⊥ b)", "relative_intensity": 28, "raman_active": false, "kinetic_energy": "S 46%, Mg 44%"}, {"frequency_cm-1": 250, "symmetry": "Bu (⊥ b)", "relative_intensity": 12, "raman_active": false, "kinetic_energy": "S 57%, Mg 33%"}, {"frequency_cm-1": 255, "symmetry": "Au (∥ b)", "relative_intensity": 50, "raman_active": false, "kinetic_energy": "S 63%, Mg 28%"}, {"frequency_cm-1": 261, "symmetry": "Bg", "relative_intensity": null, "raman_active": true, "kinetic_energy": "Mg 57%, S 32%"}, {"frequency_cm-1": 265, "symmetry": "Au (∥ b)", "relative_intensity": 34, "raman_active": false, "kinetic_energy": "S 62%, Mg 30%"}, {"frequency_cm-1": 265, "symmetry": "Ag", "relative_intensity": null, "raman_active": true, "kinetic_energy": "S 56%, Ga 23%, Mg 20%"}, {"frequency_cm-1": 272, "symmetry": "Bu (⊥ b)", "relative_intensity": 24, "raman_active": false, "kinetic_energy": "S 68%, Ga 28%", "motion": "stretches Ga–S"}, {"frequency_cm-1": 273, "symmetry": "Au (∥ b)", "relative_intensity": 38, "raman_active": false, "kinetic_energy": "S 48%, Mg 44%"}, {"frequency_cm-1": 273, "symmetry": "Bg", "relative_intensity": null, "raman_active": true, "kinetic_energy": "S 62%, Ga 29%", "motion": "stretches Ga–S"}, {"frequency_cm-1": 274, "symmetry": "Ag", "relative_intensity": null, "raman_active": true, "kinetic_energy": "Mg 47%, S 41%"}, {"frequency_cm-1": 279, "symmetry": "Au (∥ b)", "relative_intensity": 60, "raman_active": false, "kinetic_energy": "S 56%, Ga 32%", "motion": "stretches Ga–S"}, {"frequency_cm-1": 281, "symmetry": "Ag", "relative_intensity": null, "raman_active": true, "kinetic_energy": "S 61%, Mg 20%, Ga 19%"}, {"frequency_cm-1": 282, "symmetry": "Bg", "relative_intensity": null, "raman_active": true, "kinetic_energy": "S 59%, Ga 38%", "motion": "stretches Ga–S"}, {"frequency_cm-1": 283, "symmetry": "Ag", "relative_intensity": null, "raman_active": true, "kinetic_energy": "S 49%, Mg 40%"}, {"frequency_cm-1": 285, "symmetry": "Bu (⊥ b)", "relative_intensity": 100, "raman_active": false, "kinetic_energy": "S 60%, Mg 31%"}, {"frequency_cm-1": 292, "symmetry": "Bu (⊥ b)", "relative_intensity": 55, "raman_active": false, "kinetic_energy": "S 74%, Ga 19%", "motion": "stretches Ga–S"}, {"frequency_cm-1": 293, "symmetry": "Ag", "relative_intensity": null, "raman_active": true, "kinetic_energy": "S 72%, Ga 23%", "motion": "stretches Ga–S"}, {"frequency_cm-1": 294, "symmetry": "Au (∥ b)", "relative_intensity": 94, "raman_active": false, "kinetic_energy": "S 52%, Ga 27%, Mg 21%", "motion": "stretches Ga–S"}, {"frequency_cm-1": 296, "symmetry": "Bg", "relative_intensity": null, "raman_active": true, "kinetic_energy": "S 72%", "motion": "stretches Ga–S"}, {"frequency_cm-1": 302, "symmetry": "Ag", "relative_intensity": null, "raman_active": true, "kinetic_energy": "S 75%, Ga 18%", "motion": "stretches Ga–S"}, {"frequency_cm-1": 304, "symmetry": "Bu (⊥ b)", "relative_intensity": 10, "raman_active": false, "kinetic_energy": "S 56%, Mg 36%"}, {"frequency_cm-1": 309, "symmetry": "Bu (⊥ b)", "relative_intensity": 17, "raman_active": false, "kinetic_energy": "S 62%, Ga 23%", "motion": "stretches Ga–S"}, {"frequency_cm-1": 309, "symmetry": "Ag", "relative_intensity": null, "raman_active": true, "kinetic_energy": "S 68%, Mg 17%"}, {"frequency_cm-1": 310, "symmetry": "Au (∥ b)", "relative_intensity": 95, "raman_active": false, "kinetic_energy": "S 72%, Ga 20%", "motion": "stretches Ga–S"}, {"frequency_cm-1": 310, "symmetry": "Bg", "relative_intensity": null, "raman_active": true, "kinetic_energy": "S 78%, Ga 16%", "motion": "stretches Ga–S"}, {"frequency_cm-1": 312, "symmetry": "Bg", "relative_intensity": null, "raman_active": true, "kinetic_energy": "Mg 43%, S 41%, Ga 16%"}, {"frequency_cm-1": 314, "symmetry": "Au (∥ b)", "relative_intensity": 6, "raman_active": false, "kinetic_energy": "S 78%, Ga 17%", "motion": "stretches Ga–S"}, {"frequency_cm-1": 317, "symmetry": "Bu (⊥ b)", "relative_intensity": 95, "raman_active": false, "kinetic_energy": "S 60%, Mg 23%, Ga 17%", "motion": "stretches Ga–S"}, {"frequency_cm-1": 321, "symmetry": "Ag", "relative_intensity": null, "raman_active": true, "kinetic_energy": "S 83%, Ga 16%", "motion": "stretches Ga–S"}, {"frequency_cm-1": 321, "symmetry": "Bg", "relative_intensity": null, "raman_active": true, "kinetic_energy": "S 53%, Mg 41%"}, {"frequency_cm-1": 322, "symmetry": "Bu (⊥ b)", "relative_intensity": 28, "raman_active": false, "kinetic_energy": "S 59%, Mg 24%, Ga 16%", "motion": "stretches Ga–S"}, {"frequency_cm-1": 325, "symmetry": "Bg", "relative_intensity": null, "raman_active": true, "kinetic_energy": "S 73%, Ga 26%", "motion": "stretches Ga–S"}, {"frequency_cm-1": 333, "symmetry": "Ag", "relative_intensity": null, "raman_active": true, "kinetic_energy": "S 83%", "motion": "stretches Ga–S"}, {"frequency_cm-1": 334, "symmetry": "Bu (⊥ b)", "relative_intensity": 26, "raman_active": false, "kinetic_energy": "S 74%, Ga 17%", "motion": "stretches Ga–S"}, {"frequency_cm-1": 334, "symmetry": "Au (∥ b)", "relative_intensity": 13, "raman_active": false, "kinetic_energy": "S 83%", "motion": "stretches Ga–S"}, {"frequency_cm-1": 338, "symmetry": "Bu (⊥ b)", "relative_intensity": 51, "raman_active": false, "kinetic_energy": "S 63%, Ga 31%", "motion": "stretches Ga–S"}, {"frequency_cm-1": 342, "symmetry": "Au (∥ b)", "relative_intensity": 0, "raman_active": false, "kinetic_energy": "S 79%, Ga 19%", "motion": "stretches Ga–S"}, {"frequency_cm-1": 345, "symmetry": "Au (∥ b)", "relative_intensity": 17, "raman_active": false, "kinetic_energy": "S 86%", "motion": "stretches Ga–S"}, {"frequency_cm-1": 348, "symmetry": "Bg", "relative_intensity": null, "raman_active": true, "kinetic_energy": "S 80%", "motion": "stretches Ga–S"}, {"frequency_cm-1": 349, "symmetry": "Bg", "relative_intensity": null, "raman_active": true, "kinetic_energy": "S 70%, Mg 18%", "motion": "stretches Ga–S"}, {"frequency_cm-1": 350, "symmetry": "Au (∥ b)", "relative_intensity": 4, "raman_active": false, "kinetic_energy": "S 79%, Ga 21%", "motion": "stretches Ga–S"}, {"frequency_cm-1": 353, "symmetry": "Bu (⊥ b)", "relative_intensity": 3, "raman_active": false, "kinetic_energy": "S 78%, Ga 16%", "motion": "stretches Ga–S"}, {"frequency_cm-1": 358, "symmetry": "Ag", "relative_intensity": null, "raman_active": true, "kinetic_energy": "S 89%", "motion": "stretches Ga–S"}, {"frequency_cm-1": 359, "symmetry": "Ag", "relative_intensity": null, "raman_active": true, "kinetic_energy": "S 90%", "motion": "stretches Ga–S"}, {"frequency_cm-1": 359, "symmetry": "Bg", "relative_intensity": null, "raman_active": true, "kinetic_energy": "S 83%", "motion": "stretches Ga–S"}, {"frequency_cm-1": 367, "symmetry": "Bu (⊥ b)", "relative_intensity": 48, "raman_active": false, "kinetic_energy": "S 75%, Ga 21%", "motion": "stretches Ga–S"}, {"frequency_cm-1": 372, "symmetry": "Bg", "relative_intensity": null, "raman_active": true, "kinetic_energy": "S 82%, Ga 16%", "motion": "stretches Ga–S"}, {"frequency_cm-1": 376, "symmetry": "Ag", "relative_intensity": null, "raman_active": true, "kinetic_energy": "S 74%, Ga 23%", "motion": "stretches Ga–S"}, {"frequency_cm-1": 380, "symmetry": "Bu (⊥ b)", "relative_intensity": 66, "raman_active": false, "kinetic_energy": "S 80%, Ga 17%", "motion": "stretches Ga–S"}, {"frequency_cm-1": 381, "symmetry": "Bg", "relative_intensity": null, "raman_active": true, "kinetic_energy": "S 75%, Ga 19%", "motion": "stretches Ga–S"}, {"frequency_cm-1": 384, "symmetry": "Au (∥ b)", "relative_intensity": 11, "raman_active": false, "kinetic_energy": "S 78%", "motion": "stretches Ga–S"}, {"frequency_cm-1": 385, "symmetry": "Bu (⊥ b)", "relative_intensity": 44, "raman_active": false, "kinetic_energy": "S 75%, Ga 23%", "motion": "stretches Ga–S"}, {"frequency_cm-1": 387, "symmetry": "Bg", "relative_intensity": null, "raman_active": true, "kinetic_energy": "S 73%, Ga 24%", "motion": "stretches Ga–S"}, {"frequency_cm-1": 392, "symmetry": "Au (∥ b)", "relative_intensity": 0, "raman_active": false, "kinetic_energy": "S 79%, Ga 21%", "motion": "stretches Ga–S"}, {"frequency_cm-1": 394, "symmetry": "Ag", "relative_intensity": null, "raman_active": true, "kinetic_energy": "S 77%, Ga 23%", "motion": "stretches Ga–S"}, {"frequency_cm-1": 399, "symmetry": "Ag", "relative_intensity": null, "raman_active": true, "kinetic_energy": "S 76%, Ga 24%", "motion": "stretches Ga–S"}, {"frequency_cm-1": 404, "symmetry": "Au (∥ b)", "relative_intensity": 2, "raman_active": false, "kinetic_energy": "S 73%, Ga 26%", "motion": "stretches Ga–S"}, {"frequency_cm-1": 414, "symmetry": "Bg", "relative_intensity": null, "raman_active": true, "kinetic_energy": "S 77%, Ga 21%", "motion": "stretches Ga–S"}, {"frequency_cm-1": 414, "symmetry": "Bu (⊥ b)", "relative_intensity": 92, "raman_active": false, "kinetic_energy": "S 73%, Ga 22%", "motion": "stretches Ga–S"}, {"frequency_cm-1": 428, "symmetry": "Au (∥ b)", "relative_intensity": 0, "raman_active": false, "kinetic_energy": "S 75%, Ga 24%", "motion": "stretches Ga–S"}, {"frequency_cm-1": 450, "symmetry": "Ag", "relative_intensity": null, "raman_active": true, "kinetic_energy": "S 77%, Ga 23%", "motion": "stretches Ga–S"}]}, "ground_state": {"method": "r²SCAN", "program": "our DFT code", "energy_above_hull_meV_per_atom": 0, "magnetic_order": "none"}, "notes_on_the_results": {"notes": ["The second strongest line, at 310 cm⁻¹, is 95% as strong as the strongest, so a small error could make them change places.", "The Born charges, as means over directions and each element's atoms, are 2.38 for Mg, 2.53 for Ga and −1.86 for S. A line's dipole needn't follow from the mean Born charges, since their principal values run from 1.81 to 2.93 for Ga and from −2.48 to −0.86 for S.", "The remaining notes are on the crystal's structure and ground state.", "Only estimates put some other structures of this formula higher, so one may still be lower. They rest partly on a stored DFT result in ABINIT's r²SCAN, shifted by a fit to the scale of our DFT code's r²SCAN, and partly on a structure that a learned potential relaxed, and DFT didn't."]}, "run_times": {"this_property": ["Our DFT code, r²SCAN DFPT Γ-point phonons, permittivity and Born charges with their ground state (42 atoms, 20 k-points, further k-points of its own for the field's response): 6.0 min on 16 vCPUs (Intel Xeon)."]}}